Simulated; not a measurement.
{"formula": "Dy2Ti2O7", "space_group": "Fd-3m", "property": "refractive index and optical absorption", "method": {"name": "r²SCAN by independent particles, moved to HSE06's gap, without excitons, local fields, phonons or spin–orbit coupling", "program": "our DFT code"}, "notes": ["The 4f electrons of Dy are held in the core, so every transition from or to them is missing, and the real crystal can absorb light below these onsets.", "The onsets share the error of HSE06's gap. In our tests on 35 oxides of early transition metals to which it gave over 4 eV, HSE06's gap was always wider than the measured one, mostly an edge of absorption, by 1.0 eV on average.", "The remaining notes are on the crystal's structure and ground state.", "A real form can lie above another if it is made at high pressure or temperature. DFT can also misrank two forms, as r²SCAN puts rutile above anatase, and hcp Co above bcc.", "Dy is calculated as trivalent, with its 4f electrons held in the core, so their moment and levels are left out. Its PAW file is pslibrary's, regenerated with an added f projector that was set by agreement with VASP.", "The gap in r²SCAN is usually too narrow, but the 4f levels that are left out, above all Pr's and Tb's, can really lie inside a wide gap, and make the real one narrower still."], "values": {"refractive_index_at_long_wavelengths": 2.19, "electronic_permittivity": 4.79, "refractive_index_at_589_nm": 2.25, "abbe_number": 24, "onset_of_direct_absorption_at_1_per_μm_eV": 4.5, "onset_above_band_gap_eV": 0.02, "onset_of_direct_absorption_at_10_per_μm_eV": 4.74, "direct_absorption_at_589_nm_per_μm": 0, "efficiency_of_an_ideal_solar_cell_0.5_μm_thick_by_direct_absorption_percent": 0.0}, "measured": ["Measured: electronic permittivity 5 (parameter of oscillator fit to infrared reflectivity)."], "structure": {"origin_choice": 2, "cell": {"a": 10.085}, "sites": [["Dy", "16c", 0, 0, 0], ["Ti", "16d", 0.5, 0.5, 0.5], ["O", "8a", 0.125, 0.125, 0.125], ["O", "48f", 0.4199, 0.125, 0.125]], "relaxed_in": "r²SCAN", "starting_structure": "a calculated one from the Materials Project"}, "ground_state": {"method": "r²SCAN", "program": "our DFT code", "energy_above_hull_meV_per_atom": 14, "magnetic_order_without_4f_moments": "none"}, "notes_on_the_results": {"notes": ["Every transition is moved up by 1.21 eV, which makes the least direct gap 4.50 eV, as in HSE06. That is also its band gap, to within 0.02 eV.", "The transition across r²SCAN's least direct gap, at Γ, is allowed: its Kane energy 2|p|²/m is 1.80 eV, as a mean over polarisations. Several states lie at each end, and the Kane energy is summed over those at one end.", "Up to 11 eV, the mean ε₂, smoothed, has peaks of 6.6 at 5.8 eV, 6.4 at 8.2 eV and 5.6 at 10.0 eV.", "The remaining notes are on the crystal's structure and ground state.", "The crystal lies 14 meV per atom above another structure of this formula, one from the Materials Project in space group P2_1."], "on_the_method": {"known_error": "We have no test with 4f electrons held in the core, and in our tests on 54 other crystals with direct gaps over 1.2 eV, it missed the refractive index measured below the gap by 3% on average."}}, "run_times": {"this_property": ["Our DFT code, HSE06 single point with band energies (22 atoms, 3×3×3 k-mesh, bands at 5 k-points): 1.8 min on 16 vCPUs (AMD EPYC).", "Our DFT code, r²SCAN single point with independent-particle optics, 2 runs (22 atoms, 4×4×4 k-mesh): 13 s (1 k-point for the optics, 73 empty bands) and 2.5 min (99 empty bands) on 4 vCPUs (AMD EPYC).", "Together these used 39 vCPU-minutes."]}}